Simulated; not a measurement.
{"formula": "Sn2(SO4)3", "space_group": "P-1", "property": "band gap under pressure", "method": {"name": "r²SCAN, from cells of slightly less and more volume with the shape and atoms relaxed, at 0 K", "program": "dft", "known_error": "In our tests of r²SCAN on nine mostly stiff crystals without moments, the gap's dE/d ln V was on average 1.0 eV from the measured one and its dE/dP 7 meV per GPa, though a soft crystal's error per GPa can be many times that."}, "notes": ["The slopes leave out spin–orbit coupling, which can change them.", "The remaining notes are on the crystal's structure and ground state.", "The gap in r²SCAN is typically 20 to 30% too narrow, by our tests."], "caution": "Some of these results are doubtful; see the notes after them.", "values": {"gap_slope_with_pressure_meV_per_GPa": null, "gap_slope_with_log_volume_eV": 0.27, "least_direct_gap_slope_with_log_volume_eV": 0.12, "hydrostatic_bulk_modulus_GPa": null}, "structure": {"cell": {"a": 4.866, "b": 8.196, "c": 12.192, "alpha": 89.03, "beta": 86.52, "gamma": 73.25}, "sites": [["Sn", "1a", 0, 0, 0], ["Sn", "1b", 0, 0, 0.5], ["Sn", "2i", 0.2101, 0.4787, 0.2439], ["S", "2i", 0.1388, 0.8433, 0.7501], ["S", "2i", 0.3689, 0.2855, 0.5146], ["S", "2i", 0.3654, 0.2787, 0.9579], ["O", "2i", 0.0436, 0.7011, 0.7125], ["O", "2i", 0.0585, 0.0676, 0.1566], ["O", "2i", 0.109, 0.9748, 0.6613], ["O", "2i", 0.1951, 0.3579, 0.6108], ["O", "2i", 0.2065, 0.3582, 0.0564], ["O", "2i", 0.2795, 0.1391, 0.4688], ["O", "2i", 0.2917, 0.1146, 0.9339], ["O", "2i", 0.3139, 0.7768, 0.0243], ["O", "2i", 0.3248, 0.7912, 0.4511], ["O", "2i", 0.3217, 0.3847, 0.8609], ["O", "2i", 0.3746, 0.4025, 0.4241], ["O", "2i", 0.4346, 0.7893, 0.7814]], "relaxed_in": "r²SCAN", "starting_structure": "a calculated one from the Open Quantum Materials Database"}, "ground_state": {"method": "r²SCAN", "program": "dft", "energy_above_hull_meV_per_atom": 1, "band_gap_eV": 3.78, "band_gap_with_spin_orbit_eV": 3.78, "magnetic_order": "none"}, "notes_on_the_results": {"notes": ["With 2% less and more volume (steps of 0.02 in ln V), and the shape and atoms relaxed, the pressure changes by +0.68 and −0.56 GPa, which is a bulk modulus of 31.1 GPa. Each 1% of volume changes a by 0.21%, b by 0.55% and c by 0.28%, and the angles too. Since layers, chains and molecules are too easily squeezed without dispersion forces, that modulus can't be trusted, and nor can a slope per GPa, so neither counts as a result.", "The r²SCAN gap changes by −7 meV when squeezed and by +4 meV when stretched, so dE/d ln V is 0.27 eV and dE/dP is −8.8 meV per GPa.", "The least direct gap changes by −3 meV when squeezed and by +2 meV when stretched, so its dE/d ln V is 0.12 eV and its dE/dP is −3.9 meV per GPa.", "A slope of under 1 eV in the volume is within the method's error, so even its sign is unsure."]}, "run_times": {"this_property": ["r²SCAN relaxation in a fixed cell, 11 runs (34 atoms, 96 k-points): from 33 s (1 step) to 2.1 min (9 steps) on 16 vCPUs (AMD EPYC), summing to 15 min.", "r²SCAN single point with band energies, 3 runs (34 atoms, 24 k-points): from 11 s (bands at 43 k-points) to 19 s (bands at 42 k-points) on 16 vCPUs (AMD EPYC), summing to 48 s.", "Together these used 4.2 vCPU-hours."]}}